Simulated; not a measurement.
{"formula": "Fr3CoF7", "space_group": "Pbam", "property": "magnetic ordering temperature, exchange couplings and magnons", "method": {"name": "r²SCAN+U (U = 2.3 eV on Co) fit to collinear orders' energies, with a classical Monte Carlo", "program": "The DFT code and UppASD 6.0.2", "known_error": "On oxides and fluorides with a U it was mostly too low, and came within a quarter of the measured ordering temperature for 7 of 9 in our first test but only 1 of 11 in a second, where it gave 0.1 to 2 times the measured one, and it was far too high for a ferromagnetic iodide."}, "notes": ["These values belong to the calculated collinear order, which may well not be the real one, and another order would have others.", "The couplings are from the energies of collinear orders, with the relaxed crystal held. 15 runs were made, in cells of up to 44 atoms. The k-meshes have 12 to 24 points.", "The Curie–Weiss temperature is much rougher than an ordering temperature, and can have the wrong sign where couplings compete.", "A coupling's neighbours are the number of such pairs that an atom of its first site has, on average.", "With the same couplings, quantum spins S would have mean-field and Curie–Weiss temperatures (S + 1)/S times as large as these classical ones.", "With a U the couplings and magnons may still be too strong. Classical spins order too low, which can hide that in the temperature.", "The values leave out spin–orbit coupling.", "The remaining notes are on the crystal's structure and ground state.", "Nearly all the compounds of Fr from which the hull is built are copies of like elements' compounds, so a missing competing phase is likelier than usual.", "In our tests on five chlorides and bromides, the gap in r²SCAN with a U was up to 1.5 eV too narrow. We have tested no fluoride, whose gap may be several eV too narrow.", "r²SCAN+U can choose the wrong magnetic order, or give one to a crystal that really has none.", "With a U, an order of the d orbitals can distort a crystal far more than it really does."], "caution": "Some of these results are doubtful; see the notes after them.", "values": {"mean_field_temperature_K": 0.29, "curie_weiss_temperature_K": 0.28, "model_keeps_the_order": true, "magnon_bandwidth_meV": null, "mean_spins_with_what_they_induce_μB": {"Co": 1.0}, "chief_couplings": [{"pair": "Co–Co", "distance_Å": 5.98, "neighbours": 4, "J_meV": 0.03}, {"pair": "Co–Co", "distance_Å": 6.36, "neighbours": 2, "J_meV": 0.0}, {"pair": "Co–Co", "distance_Å": 8.44, "neighbours": 2, "J_meV": 0.0}, {"pair": "Co–Co", "distance_Å": 8.47, "neighbours": 2, "J_meV": -0.02}, {"pair": "Co–Co", "distance_Å": 8.73, "neighbours": 8, "J_meV": 0.0}]}, "structure": {"cell": {"a": 8.436, "b": 8.469, "c": 6.362}, "sites": [["Fr", "2a", 0, 0, 0], ["Fr", "4h", 0.1917, 0.3077, 0.5], ["Co", "2c", 0, 0.5, 0], ["F", "2b", 0, 0, 0.5], ["F", "4g", 0.1492, 0.3499, 0], ["F", "8i", 0.1074, 0.6035, 0.2006]], "relaxed_in": "r²SCAN+U (U = 2.3 eV on Co)", "starting_structure": "a guess, made by putting other elements into another crystal's structure, with its cell estimated from like compounds, by learned potentials and a fit to DFT's volumes"}, "ground_state": {"method": "r²SCAN+U", "program": "dft", "energy_above_hull_meV_per_atom": 0, "magnetic_order": "ferromagnetic", "kind_of_order_is_decided_in_this_method": false}, "notes_on_the_results": {"notes": ["They are fitted to E = −Σ J e·e over pairs of unit vectors, so a positive J favours parallel spins. There are 5 couplings, out to 8.7 Å, which take in those of longer bonds. The fit misses the energies by 0.00 meV per spin, where those energies span 0.11 meV per spin.", "All of one atom's couplings add up to: Co +0.07 meV.", "Cooled in UppASD, the model ends in a spiral or canted state, under 0.01 meV per spin below this order. That gain is only 1.7% of the cooled state's energy. In that state the Co–Co pairs at 5.98 Å that are parallel in this order have a mean cosine of +0.87, and the Co–Co pairs at 8.47 Å that are parallel in this order have a mean cosine of +0.50. That is so near to this order that it counts as the same.", "In one direction its order has next to no stiffness, since its layers or chains are hardly coupled or since couplings cancel, and a lone layer or chain of such spins never quite orders. So the Monte Carlo's figure is only an estimate: the temperature at which the order spreads across the finite sample that was simulated, or across one of its layers. Whether and where the real crystal orders would depend on its anisotropy and on quantum fluctuations, which are left out. Couplings that oppose this order cancel 31% of those that favour it. The Monte Carlo's figure is sensitive to errors in that share.", "Since this order isn't stable in the model, it has no magnons.", "The remaining notes are on the crystal's structure and ground state.", "The crystal's structure is within 0.1 Å of space group P4/mbm.", "The crystal's relaxation began in space group P4/mbm with 22 atoms in the primitive cell, and didn't keep that symmetry.", "The magnetic order is undecided, since the lowest states are too close to rank with confidence."]}, "run_times": {"this_property": ["r²SCAN+U single point, 13 runs (44 atoms, spin-polarised): from 38 s (16 k-points) to 6.6 min (18 k-points) on 16 vCPUs, summing to 25 min.", "r²SCAN+U single point, 2 runs (22 atoms, 24 k-points, spin-polarised): 1.9 to 2.8 min each on 4 vCPUs (Intel Xeon).", "UppASD, classical Heisenberg Monte Carlo temperature scan with the model's ground state (2 spins and 18 couplings per cell, supercells of some thousands of spins): 37 s on 16 vCPUs (AMD EPYC).", "Together these used 7.1 vCPU-hours."]}}